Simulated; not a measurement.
{"formula": "Te", "space_group": "R-3", "property": "dielectric response", "method": {"name": "r²SCAN perturbation theory for the field, and r²SCAN+rVV10 finite displacements for the vibrations, at 0 K", "program": "dft", "known_error": "In our tests against measurements, in r²SCAN, electronic permittivities of main-group and closed-shell compounds were typically 4% too high (65 crystals), and static ones over 40 were from 6 to 130% too high, the largest worst (8, mostly measured at room temperature), but no tested crystal was molecular or hydrogen-bonded."}, "notes": ["In our tests on crystals that have gaps under 1.5 eV and no Pb or Bi, the electronic permittivity was up to 40% off.", "Any group that turns in the real crystal, and would add to the static permittivity, is held here in one orientation.", "The indices and the reflectance, at normal incidence, hold well below the gap and above the vibrations, and the polarisability is by Clausius and Mossotti's relation. A single permittivity is a mean over directions, and the single index and the reflectance follow from the mean electronic permittivity. The principal indices are listed lowest first, and the birefringence is their spread.", "Tensors have x along a and y in the plane of a and b, and a Born tensor is that of the atom at its site's listed position, with a row for each direction of the field.", "The listed frequencies are harmonic, at Γ and transverse, with each degenerate set given once. Stability away from Γ wasn't calculated.", "The values leave out spin–orbit coupling.", "The remaining notes are on the crystal's structure and ground state.", "Without spin–orbit coupling, a narrow gap in r²SCAN+rVV10 of a compound of Sb, Te, Hg or Tl can be too wide as well as too narrow."], "caution": "Some of these results are doubtful; see the notes after them.", "structure": {"cell": {"a": 12.228, "c": 4.813}, "sites": [["Te", "18f", 0.0377, 0.2191, 0.1476]], "relaxed_in": "r²SCAN+rVV10", "starting_structure": "a calculated one from the Alexandria database"}, "values": {"static_permittivity": 51.8, "electronic_permittivity": 31.7, "ionic_permittivity": 20.1, "refractive_index": 5.63, "principal_refractive_indices": [4.042, 6.271, 6.271], "birefringence": 2.229, "reflectance_below_the_gap": 0.487, "electronic_polarisability_Å3_per_formula_unit": 7.53, "static_permittivity_tensor": [[67.7, 0, 0], [0, 67.7, 0], [0, 0, 20.0]], "electronic_permittivity_tensor": [[39.3, 0, 0], [0, 39.3, 0], [0, 0, 16.3]], "born_charges_e": [{"site": "Te", "mean": 0.0, "tensor": [[4.27, -1.06, -3.28], [-1.06, -4.27, 0.14], [-2.04, 0.4, 0]]}], "infrared_active_frequencies_cm-1": [83, 103, 126, 131], "permittivity_that_each_adds": [13.7, 0.59, 0.62, 5.22], "other_optical_frequencies_cm-1": [65, 66, 77, 78, 115, 129], "highest_polar_longitudinal_frequency_cm-1": 147}, "measured": ["Measured on Te (P3221): electronic permittivity 36 (along c, handbook value).", "Measured on Te (P3121): electronic permittivity 38 (along c, 298 K).", "Measured on Te (P3121): highest zone-centre phonon 141.2 cm⁻¹ (powder, Raman).", "Measured on Te (trigonal, P3121): highest zone-centre phonon 140 cm⁻¹ (300 K, Raman scattering).", "Measured on Te (crystalline tellurium, P3121): highest zone-centre phonon 142 cm⁻¹ (Raman scattering).", "Measured on Te (P3121): refractive index 4.8 (single crystal, at 10600 nm, light polarisation listed as parallel, [100] acoustic wave).", "Measured on Te (trigonal, P3121): refractive index 4.8 (polycrystal, extrapolated to infinite wavelength).", "Measured on Te (P3121): size of the birefringence 1.45 (single crystal).", "Measured on Te (trigonal, P3121): static permittivity 39.5.", "Measured on Te (P3121): static permittivity 35 (approximate)."], "ground_state": {"method": "r²SCAN+rVV10", "program": "dft", "energy_above_hull_meV_per_atom": 27, "magnetic_order": "none"}, "notes_on_the_results": {"notes": ["The least direct gap is only 0.70 eV in r²SCAN, whose gaps are usually too narrow, so the electronic permittivity and the figures that follow from it may be too large. In our tests r²SCAN's ε∞ was 7% above measurement in GaAs, but 29% in Cu₂O, whose band edge has d states.", "Of the 20.1 that the ions add to the mean permittivity, 13.7 comes from the vibration at 83 cm⁻¹ (kinetic energy 100% Te) and 5.22 from that at 131 cm⁻¹ (100% Te). The polar vibrations' mean frequency, weighted by what each adds and taken over inverse squares, is 92 cm⁻¹.", "The structure's symmetry forbids piezoelectricity.", "The remaining notes are on the crystal's structure and ground state.", "The crystal lies 27 meV per atom above another structure of this formula, a measured one (COD 9008580) in space group P3_221, whose strongest bonds, judged by their lengths, form chains."]}, "run_times": {"this_property": ["r²SCAN+rVV10 finite-difference Γ-point phonons with their ground state (6 atoms, 200 k-points): 39 s on 16 vCPUs (AMD EPYC).", "r²SCAN DFPT permittivity and Born charges with their ground state (6 atoms, 200 k-points, 2,048-point k-mesh for the density and further k-points of its own for the field's response): 1.8 min on 16 vCPUs (AMD EPYC).", "Together these used 38 vCPU-minutes."]}}